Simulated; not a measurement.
{"formula": "HoBi2O4I", "space_group": "P4/mmm", "property": "effective masses", "method": {"name": "r²SCAN without spin–orbit coupling or phonons, as the bare bands' conductivity masses, averaged over each edge's carriers at 300 K", "program": "Our DFT code and BoltzTraP2 26.3.1", "known_error": "Without spin–orbit coupling, masses in compounds of Tl, Pb, Bi, Po or At can be far off, and in our tests on two lead chalcogenides were about four times the measured ones or more."}, "notes": ["A carrier's mass is the harmonic mean over directions.", "The distance to the next band is the least at one k-point, among the states within 0.1 eV of the edge.", "Spin–orbit coupling on its heavy atoms can change the masses markedly.", "Real 4f levels, which are left out, can lie within the gap, and then take the place of a band edge.", "Values are capped at 50 mₑ. A heavier mass is only rough, and the interpolation's noise can make it far too light.", "The remaining notes are on the crystal's structure and ground state.", "Ho is calculated as trivalent, with its 4f electrons held in the core, so their moment and levels are left out. Its PAW file is pslibrary's, regenerated with an added f projector that was set by agreement with VASP.", "The gap in r²SCAN is typically 20 to 30% too narrow, by our tests.", "With spin–orbit coupling a gap in r²SCAN is usually too narrow, so it needn't be nearer the real one than the gap without.", "The ground state's values with spin–orbit coupling are our DFT code's without it, plus the changes that VASP finds in r²SCAN, since our DFT code can't add it with our PAW files that hold 4f electrons in the core."], "caution": "The crystal's structure or ground state is in some doubt; see the notes after the results.", "structure": {"cell": {"a": 3.898, "c": 9.672}, "sites": [["Ho", "1a", 0, 0, 0], ["Bi", "2h", 0.5, 0.5, 0.2537], ["O", "4i", 0, 0.5, 0.1404], ["I", "1b", 0, 0, 0.5]], "relaxed_in": "r²SCAN", "starting_structure": "a measured one from the Crystallography Open Database"}, "values": {"electron_mass_mₑ": 0.24, "electron_masses_by_direction_mₑ": {"in the ab plane": 0.19, "along c": 0.47}, "electron_density_of_states_mass_mₑ": 0.25, "effective_density_of_conduction_states_at_300_K_per_cm3": 3.2e+18, "conduction_bottom_at": "Γ", "distance_to_the_next_conduction_band_eV": 1.73, "hole_mass_mₑ": 0.75, "hole_masses_by_direction_mₑ": {"in the ab plane": 0.5, "along c": "over 50"}, "hole_density_of_states_mass_mₑ": 3.3, "effective_density_of_valence_states_at_300_K_per_cm3": 1.5e+20, "valence_top_at": "X", "distance_to_the_next_valence_band_eV": 0.21}, "ground_state": {"method": "r²SCAN", "program": "our DFT code", "energy_above_hull_meV_per_atom": 0, "magnetic_order_without_4f_moments": "none"}, "notes_on_the_results": {"notes": ["Holes, whose edge lies at X: 0.50 mₑ in the ab plane and 220 along c, with a harmonic mean of 0.75. Their density-of-states mass, with all bands and valleys, is 3.28 mₑ. At the edge's own wavevector, the next band lies 0.67 eV lower. Among the states within 0.1 eV of the edge, that vertical distance falls to about 0.21 eV.", "The remaining notes are on the crystal's structure and ground state.", "The ground state's band edges weren't searched for again with spin–orbit coupling, so its gap with that may be too wide."]}, "run_times": {"this_property": ["Our DFT code, r²SCAN single point with band energies, 3 runs (8 atoms, 64 k-points): from 6 s (bands at 1 k-point) to 19 s (bands at 188 k-points) on 4 vCPUs (AMD EPYC), summing to 34 s.", "Our DFT code, r²SCAN single point with band energies, 4 runs (8 atoms, 64 k-points): from 5 s (bands at 320 k-points) to 18 s (bands at 252 k-points) on 16 vCPUs, summing to 39 s.", "BoltzTraP2, band interpolation and Boltzmann transport (8 atoms, 3 bands, 701 irreducible k-points): 22 s on 4 vCPUs (AMD EPYC).", "Together these used 14 vCPU-minutes."]}}